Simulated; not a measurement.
{"reaction": "[GaF(H₂O)₅]²⁺ + F⁻ ⇌ [GaF₂(H₂O)₄]⁺ + H₂O", "what": "Binding of F⁻, to give Ga(III) with 2 × fluoride, at a net charge of +1", "ligand": {"name": "fluoride", "as_a_neutral_molecule": "HF", "SMILES_without_its_movable_protons,_and_with_its_donors_numbered": "[F-:1]"}, "about": "An equilibrium in water at 25 °C and infinite dilution, of the sort that decides what wet etches, cleans and polishes dissolve and keep in solution. A complex here has one central atom, and is given in its lowest form found, with whatever number of bound waters that has. Ions and ligands are crossed to fill series, so many of these species would really precipitate, polymerise or react further, or form too slowly to be seen, and none of that is considered.", "series": ["Binding of F⁻, to give M(III) with 2 × fluoride, at a net charge of +1", "Binding of L, with a charge of −1, to give Ga(III) with 2 × L, at a net charge of +1", "Binding of F⁻, to give Ga(III) with n × fluoride, at a net charge of +3 − n"], "method": {"solvent": "There are two models of the water, both inside a continuum. The fuller one gives each solute 12 explicit outer waters, beyond any that are bound to its centre. The other has no outer waters. The continuum has no hydrogen bonds, and hydrates small or highly charged ions too weakly, so without outer waters a reaction that neutralises charge is often too favourable by many powers of ten.", "structures": "The learned potential OrbMol-v2, with a cheap continuum and corrections from DFT, searched the number of bound waters, the donors, the protons' places, the shape and the conformation. The lowest forms were then relaxed in B3LYP-D4 by PySCF, in C-PCM water with SMD's radii, with def2-SVP on H to F, def2-TZVP on heavier atoms (less the main groups' f functions), and diffuse functions on N, chalcogens and halogens. They were ranked by their free energy in ωB97M-V, the main method, less 8 kJ/mol for each bound water, which is our estimate of its gain from outer waters. The lowest was given outer waters, as were any close second and any likely form with one or two more bound waters, which may last only among outer ones. The lowest of those was then taken, by that method and the potential's vibrations, or by DFT's own where those were in doubt. It's used in every method. The model with no outer waters uses the form from which that cluster was begun, which needn't be its own lowest. Except under its clusters, a species is described below as it is with no outer waters.", "outer_waters": "The learned potential searched about 250 arrangements of the outer waters on that form, and B3LYP-D4 relaxed the whole of the likeliest cluster in which the solute keeps its protons and ligands. Its vibrations are from one-sided differences of DFT's forces, less the potential's estimate of their anharmonic error. A solute X has the chemical potential of X(H₂O)₁₂, less that of (H₂O)₁₂ at a twelfth of the liquid's concentration. One minimum so stands for the liquid's many arrangements. Bound waters may come off as it relaxes, which leaves more than 12 outer ones, and those further ones are subtracted at water's own chemical potential. The solute's conformation isn't searched again among the waters, so it may keep an inner hydrogen bond that they would really open. A free ligand, or an ion with only water's ligands, usually has the mean of two or three independent searches. Any CCSD(T) value with outer waters is ωB97M-V's, plus what CCSD(T) changes in the reaction without them, in which each proton is for this counted as H₃O⁺ less H₂O. There is none if a species has another form among the waters.", "free_energies": "All methods share the terms for nuclear motion: a rigid rotor with B3LYP-D4's unscaled harmonic vibrations, from differences of its forces, with Grimme's free-rotor entropy for modes under about 100 cm⁻¹. Small imaginary wavenumbers, which waters' nearly free turns often give, count as real. The terms include the spin's multiplicity and the symmetry number, which for a complex and its clusters is that of its donors on the nearest ideal polyhedron, halved if it's chiral and its ligand isn't. A linear complex has the whole molecule's, if that is larger. Other forms, conformers and orbital degeneracy aren't counted. Solutes are at 1 mol/L, and water is the pure liquid.", "energies": "Final energies are single points by PySCF, in the def2-TZVPD basis with density fitting, in SMD's continuum of water at 25 °C, with SMD18's radii for Br and I and at least 2 Å for each metal. Elements past Kr have def2's scalar-relativistic core potentials, and there is no other relativity, no spin–orbit coupling and no counterpoise correction. The second continuum is C-PCM, with 1.2 times the van der Waals radii (1.32 Å for H, and at least 2.4 Å for metals) and no surface tensions. The values in a vacuum are on the same structures. There most ions with two or more negative charges don't bind their last electrons, which only the basis holds in. CCSD(T) is a composite estimate of its basis limit in a vacuum, with ωB97M-V's solvation energy added: Hartree–Fock in quadruple zeta, MP2's correlation extrapolated from triple and quadruple zeta (both by PySCF), and Psi4's DLPNO-CCSD(T) less its local MP2 in triple zeta, with its normal cut-offs, but for a tight one on pairs and looser ones on triples. The bases are jun-cc-pV(n+d)Z for H, B to F and Al to Cl, cc-pwCVnZ for the d block, and aug-cc-pwCVnZ less its highest diffuse shell for the heavier p block, with core potentials from Cu on. The d block's outer cores and the heavier p block's d shells are correlated, and other cores are frozen. On 14 small reactions of ours, the local approximation was 0.014 eV (0.6% of their mean size) from canonical CCSD(T) on average, and at most 0.04 eV (3%), and bound every complex a little too weakly.", "water": "With outer waters, a water molecule's chemical potential is the step from (H₂O)₁₂ to (H₂O)₁₃, by the means of about 16 searches of each. Without them, it's that of one molecule in the continuum, at 55.34 mol/L.", "properties": "Charges, spins and Wiberg's bond orders are of ωB97M-V's orbitals in SMD, in intrinsic atomic orbitals that are built on the free atoms' Hartree–Fock orbitals. The frontier levels are that calculation's too, where the lowest empty one is often a diffuse state, and the dipole is about the centre of mass.", "tests": "Of 464 species that were searched again with twice the starts, 13 came out over 14 kJ/mol lower with outer waters, which is 2.5 powers of ten in a constant, and 13 as much higher. The largest fall was 25 kJ/mol. Of 925 searches of outer waters on ions that had several, 1 ended over 25 kJ/mol above their middle one, or the lower of two. Such a stray is left out, but wouldn't be noticed in a complex with a ligand, which nearly always has only one. In 189 reactions with no outer waters, ωB97M-V/def2-QZVPPD was 2.9 kJ/mol from the main method on average (4.2% of their free energies' mean size). In 189 reactions with no outer waters, ωB97M-V by Psi4 was 0.9 kJ/mol from the main method on average (1.3% of their free energies' mean size).", "runs": "The runs below include those on rival forms, whose warnings needn't apply to the forms that are used."}, "results": [{"model": "with 12 outer waters", "equation": "[GaF(H₂O)₅]²⁺ + F⁻ ⇌ [GaF₂(H₂O)₄]⁺ + H₂O", "known_error": "Against 553 binding constants that were measured, or follow from measured constants, ωB97M-V's values with 12 outer waters were 2.5 powers of ten off on average (50% of their mean size), with a mean error of +1.8. The other methods' average misses were: PBE0-D3(BJ) 3.3, r²SCAN-D4 2.9, CCSD(T) 2.5 (on 131). Between like-charged cases that differ only in the ion or the ligand, the 2741 changes were off by 67% of their measured mean size, and 92% of the 1754 of a power of ten or more had the right sign. Within one oxidation state, the 2708 changes were off by 67% of their measured mean size, and 92% of the 1736 of a power of ten or more had the right sign. The check of ωB97M-V, whose marks were 2 powers of ten, 50% and 85%, was missed. For the 270 with a ligand that we class, like this one, as binding by one donor, the mean error was +0.3, with a standard deviation of 1.9. For the 137 with this case's charges, the mean error was +1.3, with a standard deviation of 2.0. For the 7 with this ion, the mean error was +3.3, with a standard deviation of 3.2. For the 44 with this ligand, the mean error was +0.1, with a standard deviation of 1.5.", "scatter": "Independent searches of one solute's outer waters scatter by about 6 kJ/mol, which here is a standard deviation of about 1.5 in the value.", "log₁₀ K of binding": {"ωB97M-V": 1.8, "PBE0-D3(BJ)": 1.8, "r²SCAN-D4": 1.6, "CCSD(T)": 3.6}, "agreement": "The 4 methods agree in sign, and span 2.0, or 111% of ωB97M-V's value. They share the structures and the model of the water, whose errors aren't in that spread."}, {"model": "with no outer waters", "equation": "[GaF(H₂O)₅]²⁺ + F⁻ ⇌ [GaF₂(H₂O)₄]⁺ + H₂O", "known_error": "Against 553 binding constants that were measured, or follow from measured constants, ωB97M-V's values with no outer waters were 9.3 powers of ten off on average (185% of their mean size), with a mean error of +9.3. The other methods' average misses were: PBE0-D3(BJ) 10.0, r²SCAN-D4 10.1, LC-ωPBE-D3(BJ) 10.4, CCSD(T) 9.1 (on 188). Between like-charged cases that differ only in the ion or the ligand, the 2741 changes were off by 121% of their measured mean size, and 93% of the 1754 of a power of ten or more had the right sign. Within one oxidation state, the 2708 changes were off by 120% of their measured mean size, and 93% of the 1736 of a power of ten or more had the right sign. The check of ωB97M-V, whose marks were 2 powers of ten, 50% and 85%, was missed. For the 270 with a ligand that we class, like this one, as binding by one donor, the mean error was +6.9, with a standard deviation of 5.1. For the 137 with this case's charges, the mean error was +7.7, with a standard deviation of 4.2. For the 7 with this ion, the mean error was +16.2, with a standard deviation of 8.6. For the 44 with this ligand, the mean error was +14.4, with a standard deviation of 3.7.", "log₁₀ K of binding": {"ωB97M-V": 22.8, "PBE0-D3(BJ)": 22.8, "r²SCAN-D4": 24.0, "LC-ωPBE-D3(BJ)": 21.9, "CCSD(T)": 24.6}, "agreement": "The 5 methods agree in sign, and span 2.7, or 12% of ωB97M-V's value. They share the structures and the model of the water, whose errors aren't in that spread.", "in_another_continuum": {"ωB97M-V in C-PCM": 28.4}}], "free_energy's_parts_kJ_per_mol": {"ωB97M-V energy in a vacuum": -1124.7, "ωB97M-V SMD solvation": 1005.1, "B3LYP-D4 nuclear motion, with spin and symmetry": -10.7, "total with no outer waters": -130.3, "ωB97M-V change to the model with outer waters": 120.1, "total with 12 outer waters": -10.2}, "species": [{"species": "[GaF(H₂O)₅]²⁺", "spin": "singlet", "coordination_number": 6, "shape": "octahedral", "opposite_each_other": ["F and H₂O", "H₂O and H₂O", "H₂O and H₂O"], "bonds_to_the_centre": [{"donor": "F", "B3LYP-D4_lengths_Å": [1.827], "ωB97M-V_bond_orders": [0.56]}, {"donor": "H₂O", "B3LYP-D4_lengths_Å": [2.013, 2.019, 2.023, 2.026, 2.027], "ωB97M-V_bond_orders": [0.38, 0.38, 0.37, 0.37, 0.38]}], "ωB97M-V_charges_e": {"Ga": 1.44, "F": -0.64, "H₂O, on average": 0.24}, "most_positive_proton": {"on": "O", "ωB97M-V_charge_e": 0.455, "B3LYP-D4_bond_length_Å": 0.974}, "ωB97M-V_levels_eV": {"highest filled": -12.729, "lowest empty": 0.153}, "ωB97M-V_dipole_D": 10.95, "ωB97M-V_SMD_solvation_energy_kJ_per_mol": -1029.3, "CCSD_T1_diagnostic": 0.0111, "B3LYP-D4_zero_point_energy_kJ_per_mol": 336.6, "symmetry_number": 4, "searched": {"relaxations by the learned potential": 264, "constitutions ranked by DFT": 10, "forms that DFT began to relax": 4}, "its_clusters_with_outer_waters": [{"hydrogen_bonds_given_to_the_outer_waters": 10, "hydrogen_bonds_taken_from_them": 2, "ωB97M-V_charge_on_them_e": 0.77, "B3LYP-D4_bonds_to_the_centre_Å": {"F": [1.899], "H₂O": [1.972, 1.992, 1.997, 2.021, 2.029]}, "ωB97M-V_chemical_potential_less_that_with_no_outer_waters_kJ_per_mol": -80.1}]}, {"species": "F⁻", "spin": "singlet", "ωB97M-V_most_negative_donor's_charge_e": -1.0, "ωB97M-V_levels_eV": {"highest filled": -10.196, "lowest empty": 3.901}, "ωB97M-V_dipole_D": 0.0, "ωB97M-V_SMD_solvation_energy_kJ_per_mol": -358.7, "CCSD_T1_diagnostic": 0.0207, "B3LYP-D4_zero_point_energy_kJ_per_mol": 0.0, "symmetry_number": 1, "its_clusters_with_outer_waters": [{"hydrogen_bonds_given_to_the_outer_waters": 0, "hydrogen_bonds_taken_from_them": 5, "ωB97M-V_charge_on_them_e": -0.36, "ωB97M-V_chemical_potential_less_that_with_no_outer_waters_kJ_per_mol": -73.5}, {"hydrogen_bonds_given_to_the_outer_waters": 0, "hydrogen_bonds_taken_from_them": 4, "ωB97M-V_charge_on_them_e": -0.35, "ωB97M-V_chemical_potential_less_that_with_no_outer_waters_kJ_per_mol": -68.4}, {"hydrogen_bonds_given_to_the_outer_waters": 0, "hydrogen_bonds_taken_from_them": 4, "ωB97M-V_charge_on_them_e": -0.33, "ωB97M-V_chemical_potential_less_that_with_no_outer_waters_kJ_per_mol": -70.5}]}, {"species": "[GaF₂(H₂O)₄]⁺", "spin": "singlet", "coordination_number": 6, "shape": "octahedral", "opposite_each_other": ["F and F", "H₂O and H₂O", "H₂O and H₂O"], "bonds_to_the_centre": [{"donor": "F", "B3LYP-D4_lengths_Å": [1.836, 1.836], "ωB97M-V_bond_orders": [0.53, 0.53]}, {"donor": "H₂O", "B3LYP-D4_lengths_Å": [2.052, 2.052, 2.059, 2.061], "ωB97M-V_bond_orders": [0.35, 0.35, 0.35, 0.35]}], "ωB97M-V_charges_e": {"Ga": 1.43, "F, on average": -0.66, "H₂O, on average": 0.22}, "most_positive_proton": {"on": "O", "ωB97M-V_charge_e": 0.447, "B3LYP-D4_bond_length_Å": 0.973}, "ωB97M-V_levels_eV": {"highest filled": -12.567, "lowest empty": 0.301}, "ωB97M-V_dipole_D": 5.0, "ωB97M-V_SMD_solvation_energy_kJ_per_mol": -352.0, "CCSD_T1_diagnostic": 0.0118, "B3LYP-D4_zero_point_energy_kJ_per_mol": 270.6, "symmetry_number": 8, "searched": {"relaxations by the learned potential": 264, "constitutions ranked by DFT": 13, "forms that DFT began to relax": 8}, "B3LYP-D4_harmonic_wavenumbers_cm⁻¹": "85i 11 101 114 120 131 141 156 171 181 186 188 193 290 339 366 366 458 463 469 496 515 589 642 664 675 702 1566 1570 1580 1588 3726 3729 3729 3732 3799 3800 3801 3802", "B3LYP-D4_atoms_Å": "Ga 0.000 0.000 0.000; F -0.811 1.532 0.604; F 0.809 -1.526 -0.625; O 1.292 0.047 1.605; O -1.255 -0.024 -1.623; O -1.348 -1.138 1.061; O 1.317 1.137 -1.088; H 1.487 2.026 -0.732; H -1.690 -0.726 1.874; H 0.927 0.433 2.420; H -1.396 -0.901 -2.018; H -1.032 -2.022 1.317; H 2.189 0.735 -1.243; H -2.140 0.352 -1.473; H 1.670 -0.813 1.859", "its_clusters_with_outer_waters": [{"hydrogen_bonds_given_to_the_outer_waters": 8, "hydrogen_bonds_taken_from_them": 4, "ωB97M-V_charge_on_them_e": 0.51, "B3LYP-D4_bonds_to_the_centre_Å": {"F": [1.882, 1.918], "H₂O": [1.994, 2.019, 2.019, 2.031]}, "ωB97M-V_chemical_potential_less_that_with_no_outer_waters_kJ_per_mol": -39.9}], "the_first_cluster's_B3LYP-D4_atoms_Å": "Ga 0.000 0.000 0.000; F -1.110 1.451 0.453; F 1.152 -1.473 -0.428; O 0.775 -0.029 1.836; O -0.737 -0.023 -1.879; O -1.509 -1.254 0.477; O 1.445 1.302 -0.583; H 1.634 2.039 0.091; H -1.885 -1.153 1.404; H 0.248 0.241 2.632; H -0.983 -0.927 -2.237; H -1.292 -2.205 0.332; H 2.304 0.819 -0.729; H -0.159 0.418 -2.550; H 1.435 -0.737 2.098; O -1.466 -2.436 -2.732; H -1.129 -3.023 -2.017; H -1.006 -2.723 -3.536; O -0.433 -3.585 -0.448; H 0.383 -3.035 -0.422; H -0.208 -4.451 -0.078; O -0.576 3.141 2.375; H -0.872 2.581 1.612; H -1.170 3.907 2.397; O 1.080 1.399 -3.338; H 1.283 1.745 -2.444; H 0.792 2.160 -3.864; O -0.702 0.900 3.883; H -0.714 1.828 3.540; H -0.326 0.933 4.776; O -2.547 -0.872 2.872; H -1.940 -0.251 3.338; H -2.572 -1.669 3.423; O 3.491 -0.371 -1.074; H 2.766 -1.021 -0.943; H 3.604 -0.283 -2.053; O 2.636 -1.754 2.564; H 3.435 -1.342 2.152; H 2.557 -2.627 2.150; O 1.952 3.171 1.165; H 1.118 3.276 1.674; H 2.590 2.739 1.786; O 4.644 -0.317 1.374; H 5.579 -0.567 1.402; H 4.384 -0.319 0.420; O 3.444 -0.007 -3.786; H 2.630 0.548 -3.760; H 4.132 0.568 -4.153; O 3.770 1.896 2.781; H 3.329 1.525 3.560; H 4.106 1.111 2.286"}], "run_times": ["a search by a learned potential (OrbMol-v2, with a cheap continuum), with single points by B3LYP-D4 in C-PCM water in PySCF, 3 runs (3 to 17 atoms): 18 to 162 s each on 8 vCPUs (AMD EPYC, Intel Xeon).", "relaxation of the likeliest forms by B3LYP-D4 in C-PCM water, in PySCF, 4 runs (15 to 17 atoms): 68 to 240 s each on 8 vCPUs (AMD EPYC).", "a search by a learned potential (OrbMol-v2, with a cheap continuum), with single points and forces by B3LYP-D4 in C-PCM water in PySCF, 2 runs (15 to 17 atoms): 129 to 139 s each on 8 vCPUs (AMD EPYC, Intel Xeon).", "relaxation of the likeliest forms by B3LYP-D4 in C-PCM water, in PySCF (3 atoms): 17 s on 4 vCPUs (AMD EPYC).", "vibrations by B3LYP-D4 in C-PCM water, in PySCF (3 atoms): 5 s on 4 vCPUs (AMD EPYC).", "def2-TZVPD single points in PySCF, in four functionals in SMD water, and in ωB97M-V also in C-PCM and a vacuum, 8 runs (1 to 17 atoms): 8 to 331 s each on 4 vCPUs (AMD EPYC, Intel Xeon).", "vibrations by B3LYP-D4 in C-PCM water, in PySCF, 2 runs (15 to 17 atoms): 151 to 174 s each on 16 vCPUs (AMD EPYC, Intel Xeon).", "a search of outer waters by a learned potential (OrbMol-v2, with a cheap continuum), 5 runs (37 to 53 atoms): 409 to 1,072 s each on 32 vCPUs (AMD EPYC).", "relaxation with outer waters by B3LYP-D4 in C-PCM water, in PySCF, 5 runs (37 to 53 atoms): 219 to 1,042 s each on 16 vCPUs (AMD EPYC, Intel Xeon).", "vibrations with outer waters by B3LYP-D4 in C-PCM water, in PySCF, 7 runs (37 to 53 atoms): 590 to 1,799 s each on 32 vCPUs (AMD EPYC, Intel Xeon).", "def2-TZVPD single points in PySCF, in three functionals in SMD water, 2 runs (51 to 53 atoms): 976 to 1,137 s each on 16 vCPUs (AMD EPYC, Intel Xeon).", "single point by B3LYP-D4 in C-PCM water, in PySCF (1 atoms): 10 s on 4 vCPUs (AMD EPYC).", "def2-TZVPD single points in PySCF, in three functionals in SMD water, 3 runs (37 atoms): 510 to 528 s each on 8 vCPUs (AMD EPYC)."]}